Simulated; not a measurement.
{"formula": "CaTiS3", "space_group": "Pnma", "property": "band gap under pressure", "method": {"name": "r²SCAN, from cells of slightly less and more volume with the shape and atoms relaxed, at 0 K", "program": "dft", "known_error": "In our tests of r²SCAN on nine mostly stiff crystals without moments, the gap's dE/d ln V was on average 1.0 eV from the measured one and its dE/dP 7 meV per GPa, though a soft crystal's error per GPa can be many times that."}, "caution": "Some of these results are doubtful; see the notes after them.", "structure": {"cell": {"a": 6.78, "b": 9.247, "c": 6.36}, "sites": [["Ca", "4c", 0.0926, 0.25, 0.4681], ["Ti", "4a", 0, 0, 0], ["S", "4c", 0.4818, 0.25, 0.6086], ["S", "8d", 0.192, 0.5535, 0.6859]], "relaxed_in": "r²SCAN", "starting_structure": "a calculated one from the Alexandria database"}, "values": {"gap_slope_with_pressure_meV_per_GPa": -10.8, "gap_slope_with_log_volume_eV": 0.87, "least_direct_gap_slope_with_log_volume_eV": 0.87, "hydrostatic_bulk_modulus_GPa": 80.7}, "ground_state": {"method": "r²SCAN", "program": "dft", "energy_above_hull_meV_per_atom": 66, "band_gap_eV": 0.54, "magnetic_order": "none"}, "notes_on_the_results": {"notes": ["With 2% less and more volume (steps of 0.02 in ln V), and the shape and atoms relaxed, the pressure changes by +1.67 and −1.56 GPa, which is a bulk modulus of 80.7 GPa. Each 1% of volume changes a by 0.25%, b by 0.32% and c by 0.44%.", "The r²SCAN gap changes by −18 meV when squeezed and by +16 meV when stretched, so dE/d ln V is 0.87 eV and dE/dP is −10.8 meV per GPa.", "The gap stays direct, so the least direct gap has nearly the same slope.", "A slope of under 1 eV in the volume is within the method's error, so even its sign is unsure.", "The remaining notes are on the crystal's structure and ground state.", "At its size, the gap in r²SCAN is typically 20 to 40% too narrow, by our tests, and can be under half the real one."]}, "run_times": {"this_property": ["r²SCAN relaxation in a fixed cell, 6 runs (20 atoms, 96 k-points): from 19 s (1 step) to 26 s (3 steps) on 16 vCPUs (Intel Xeon), summing to 2.2 min.", "r²SCAN single point with band energies, 3 runs (20 atoms, 72 k-points): from 20 s (bands at 47 k-points) to 23 s (bands at 46 k-points) on 16 vCPUs (Intel Xeon), summing to 64 s.", "Together these used 52 vCPU-minutes."]}}